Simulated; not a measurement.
{"formula": "LaMg", "space_group": "Pm-3m", "property": "Raman spectrum", "method": {"name": "harmonic modes at Γ, from force constants by perturbation theory in r²SCAN", "program": "The DFT code, with our own scripts for the modes and their symmetries", "known_error": "In our tests on 8 metals, half of 23 measured Raman lines were met within 2.1%, but three were 13 to 15% off."}, "notes": ["The k-points can move a metal's low modes far: in our tests a denser mesh raised one by half in one metal, and made a large imaginary one real in another."], "values": {"lines_allowed_by_symmetry": 0, "strongest_line_cm-1": null, "strongest_line_percent_of_area": null, "strongest_line_efficiency_1e-9_per_cm_per_sr": 0, "total_efficiency_1e-9_per_cm_per_sr": 0, "lines": [], "optical_modes_by_where_symmetry_allows_them": {"infrared": "T1u"}}, "structure": {"cell": {"a": 3.98}, "sites": [["La", "1a", 0, 0, 0], ["Mg", "1b", 0.5, 0.5, 0.5]], "relaxed_in": "r²SCAN", "starting_structure": "a measured one from the Crystallography Open Database"}, "ground_state": {"method": "r²SCAN", "program": "dft", "energy_above_hull_meV_per_atom": 0, "magnetic_order": "none"}, "notes_on_the_results": {"notes": ["There is no first-order Raman line. Weaker scattering by pairs of phonons isn't calculated.", "A separate calculation of its harmonic spectrum, by frozen waves, found no imaginary mode at its own wavevectors."]}, "run_times": {"this_property": ["r²SCAN DFPT Γ-point phonons with their ground state (2 atoms, 3,456 k-points): 28 s on 16 vCPUs (AMD EPYC)."]}}